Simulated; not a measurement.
{"formula": "Bi2OSe2", "space_group": "P4/nmm", "property": "quasiparticle band gap", "method": {"name": "G₀W₀ from r²SCAN, without phonons or spin–orbit coupling, but for the values that name the coupling", "program": "dft", "known_error": "In our tests on nine simple compounds of Tl, Pb or Bi, G₀W₀ from r²SCAN was 0.3 eV too wide on average with spin–orbit coupling."}, "notes": ["For the gap with spin–orbit coupling, each band edge is moved as the coupling moves it in r²SCAN.", "The DFT code gives the quasiparticle levels, and our own scripts extrapolate them in plane waves and k-points and interpolate them onto a denser mesh of k-points.", "Coordinates of k are in the reciprocal axes of the conventional cell.", "The remaining notes are on the crystal's structure and ground state.", "The ground state's two gaps alone don't show whether spin–orbit coupling has inverted the bands."], "structure": {"origin_choice": 2, "cell": {"a": 4.04, "c": 14.621}, "sites": [["Bi", "2c", 0.25, 0.25, 0.0835], ["Bi", "2c", 0.25, 0.25, 0.6365], ["O", "2a", 0.75, 0.25, 0], ["Se", "2c", 0.25, 0.25, 0.3999], ["Se", "2c", 0.25, 0.25, 0.8168]], "relaxed_in": "r²SCAN+rVV10", "starting_structure": "a calculated one from the Materials Project"}, "values": {"band_gap_eV": 1.22, "gap_type": "direct", "valence_top_at": "near k = (0.47, 0, 0.48)", "conduction_bottom_at": "near k = (0.47, 0, 0.48)", "least_direct_gap_eV": 1.22, "numerical_error_eV": 0.06, "quasiparticle_weight_at_valence_top": 0.76, "quasiparticle_weight_at_conduction_bottom": 0.78, "gap_between_the_same_states_in_r²SCAN_eV": 0.97, "gap_between_the_same_states_with_bare_exchange_eV": 4.5, "band_gap_with_spin_orbit_eV": 0.63, "least_direct_gap_with_spin_orbit_eV": 0.63}, "ground_state": {"method": "r²SCAN+rVV10", "program": "dft", "energy_above_hull_meV_per_atom": 32, "band_gap_eV": 0.96, "band_gap_with_spin_orbit_eV": 0.38, "magnetic_order": "none"}, "notes_on_the_results": {"notes": ["G₀W₀ starts from r²SCAN without rVV10, whose gap on this structure is 0.97 eV.", "On 72 k-points, with the screening and the empty bands cut off at 100 eV, G₀W₀'s gap is an unconverged 1.04 eV. Extrapolating the mesh, from 36 and 72 points, changes that by 0.00 eV. Extrapolating the basis, by runs with harder PAW files and cutoffs of up to 260 eV on a coarser mesh, and by a remainder that is fitted to higher cutoffs in small cells, changes it by +0.18 eV. An edge lies between the mesh's points, where the correction is interpolated. The numerical error is about ±0.06 eV, mostly from the basis.", "With the coupling, r²SCAN's least direct gap is 0.38 eV. Its bands are taken not to be inverted, since the states on the gap's two sides don't exchange their weights on the elements."]}, "run_times": {"this_property": ["G₀W₀@r²SCAN quasiparticle energies with their ground state, 3 runs (10 atoms): from 19 s (36 k-points, 610 bands, 100 eV screening cutoff) to 47 s (4 k-points, 2,356 bands, 260 eV screening cutoff) on 16 vCPUs (AMD EPYC), summing to 1.8 min.", "G₀W₀@r²SCAN quasiparticle energies with their ground state, 3 runs (10 atoms, 4 k-points): from 21 s (610 bands, 100 eV screening cutoff) to 79 s (1,233 bands, 165 eV screening cutoff) on 4 vCPUs (AMD EPYC), summing to 2.5 min.", "r²SCAN+rVV10 single point with band energies, 2 runs (10 atoms, 36 k-points): 5 s (bands at 5 k-points) and 12 s (bands at 14 k-points) on 4 vCPUs.", "r²SCAN single point, 2 runs (10 atoms): 14 s (243 k-points) and 17 s (36 k-points) on 4 vCPUs.", "r²SCAN single point with band energies, 4 runs (10 atoms, 36 k-points): from 13 s (bands at 36 k-points) to 17 s (bands at 58 k-points) on 4 vCPUs (AMD EPYC), summing to 63 s.", "r²SCAN+SOC single point with band energies (10 atoms, 36 k-points, with a search for the band edges over many further k-points): 3 s on one H100 GPU.", "r²SCAN+SOC single point with band energies (10 atoms, 36 k-points, bands at 9 k-points): 30 s on 4 vCPUs (AMD EPYC).", "r²SCAN single point with band energies, 2 runs (10 atoms, 36 k-points): 9 s (bands at 9 k-points) and 20 s (bands at 5 k-points) on 4 vCPUs (AMD EPYC).", "Together these used 51 vCPU-minutes and 3 s of an H100."]}}